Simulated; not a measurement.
{"formula": "AlPS4", "space_group": "P-1", "property": "orbital make-up of the electronic states", "method": {"name": "r²SCAN+rVV10, with Löwdin's projections of the states", "program": "our DFT code", "known_error": "In our tests on 61 crystals, our DFT code and VASP agreed within 0.05 eV on a centre and 1 point on a share nine times in ten, but another choice of orbitals often changes a share by 10 to 60% of itself, and typically moves a centre by 0.1 eV, or by 0.3 for an early metal's d and 0.7 for a metal's p."}, "notes": ["Our DFT code projects the states on free atoms' orbitals, made orthogonal by Löwdin's method, and our own script averages over energy, so counts and shares are approximate.", "A shell's centre is the mean energy of the middle 80% of its filled states, over all its element's atoms, and its marks are the means around their 10% and 90% points. Its count includes its share of the bonds, so a formally empty shell has one too.", "Energies are from the valence-band top, and states are counted down to −17 eV. A shell may have gaps between its marks, so its centre is a mean and needn't be a level. Weight in a distant band can pull a mark far out, and the centre too.", "The shares of the highest filled and the lowest empty state are means over any states that are degenerate with them. Those within 0.3 eV can differ, since a flatter band nearby can outweigh that state.", "The remaining notes are on the crystal's structure and ground state.", "The gap in r²SCAN+rVV10 is typically 20 to 30% too narrow, by our tests."], "caution": "Some of these results are doubtful; see the notes after them.", "values": {"filled_shells": {"Al 3p": {"electrons_per_atom": 1.7, "centre_eV": null, "lower_mark_eV": null, "upper_mark_eV": -1.8}, "P 3p": {"electrons_per_atom": 2.8, "centre_eV": null, "lower_mark_eV": null, "upper_mark_eV": -3.6}, "S 3p": {"electrons_per_atom": 4.5, "centre_eV": -2.59, "lower_mark_eV": -6.1, "upper_mark_eV": -0.5}}, "shares_within_0.3_eV_of_the_valence_band_top_percent": {"S 3p": 95, "P 3p": 1, "Al 3p": 1, "the rest": 4}, "shares_within_0.3_eV_of_the_conduction_band_bottom_percent": {"S 3p": 44, "P 3p": 7, "Al 3p": 3, "the rest": 46}, "shares_of_the_highest_filled_state_percent": {"S 3p": 95, "P 3p": 1, "Al 3p": 1, "the rest": 4}, "shares_of_the_lowest_empty_state_percent": {"S 3p": 47, "P 3p": 4, "Al 3p": 2, "the rest": 47}}, "structure": {"cell": {"a": 5.786, "b": 6.731, "c": 6.877, "alpha": 96.08, "beta": 98.06, "gamma": 90.71}, "sites": [["Al", "2i", 0.227, 0.3702, 0.368], ["P", "2i", 0.2892, 0.7164, 0.7197], ["S", "2i", 0.0587, 0.7324, 0.9129], ["S", "2i", 0.0731, 0.7235, 0.4489], ["S", "2i", 0.4413, 0.0878, 0.2562], ["S", "2i", 0.4548, 0.4409, 0.7176]], "relaxed_in": "r²SCAN+rVV10", "starting_structure": "a calculated one from the Alexandria database"}, "ground_state": {"method": "r²SCAN+rVV10", "program": "our DFT code", "energy_above_hull_meV_per_atom": 53, "magnetic_order": "none"}, "notes_on_the_results": {"notes": ["Part of Al 3p lies far down, among the s bands, which pull its lower mark down to −14.9 eV, and can pull its centre too, which comes out at −6.80 eV, so neither is given as a value.", "Part of P 3p lies far down, among the s bands, which pull its lower mark down to −13.3 eV, and can pull its centre too, which comes out at −7.61 eV, so neither is given as a value.", "The rest of the states lies in shells that aren't named, such as most elements' outer s, or in no orbital, as between the atoms. At the conduction-band bottom it is so large that the named shells are a poor description.", "The remaining notes are on the crystal's structure and ground state.", "The crystal lies 53 meV per atom above another structure of this formula, one built by analogy with a form of GaPS₄, in space group P2_1/c.", "Another structure of this formula, a measured one (COD 1528186) in space group P222, lies 30 meV per atom below the crystal."]}, "run_times": {"this_property": ["Our DFT code, r²SCAN+rVV10 single point with density of states (12 atoms, 80 k-points, 720-point k-mesh for the density of states): 39 s on 16 vCPUs (Intel Xeon)."]}}